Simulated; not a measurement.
{"formula": "Yb2Zn(SO4)2(TeO3)2", "space_group": "P-1", "property": "Bader charges", "method": {"name": "r²SCAN, with Bader's analysis of the density", "program": "our DFT code", "known_error": "In our tests on over 100 crystals, our DFT code's and VASP's mean charges of an element differed by 0.01 e in the median, and by about 0.3 e at most, in perchlorates, where our DFT code's match a calculation with all the electrons."}, "notes": ["Sites are numbered by element in the order of the structure's list, and are given only where an element's atoms differ by 0.05 e or more.", "A Bader charge is not an oxidation state: in a salt it's usually smaller, and in an alloy it also counts how the atoms share the space.", "Our own script averages the atoms' charges, and gives any maximum of the density on a bond between two like atoms of a non-metal or metalloid to those atoms.", "The values leave out spin–orbit coupling.", "The remaining notes are on the crystal's structure and ground state.", "r²SCAN binds trivalent Yb too weakly, by about 0.6 eV for each Yb atom beyond its usual error, and divalent YbCl₂ by 0.4, in our tests against measurement. It also puts Yb's filled 4f levels too high, which narrows the gap of a compound of divalent Yb or closes it.", "Beside the open 4f shell of trivalent Ce, Eu or Yb, the gap in r²SCAN usually opens at the 4f levels, and was 4 to 8 times too narrow in our tests on five oxides.", "With spin–orbit coupling a gap in r²SCAN is usually too narrow, so it needn't be nearer the real one than the gap without.", "r²SCAN can choose the wrong magnetic order, or give one to a crystal that really has none."], "caution": "The crystal's structure or ground state is in some doubt; see the notes after the results.", "values": {"mean_charges_e": {"Yb": 2.28, "Zn": 1.42, "Te": 2.41, "S": 4.11, "O": -1.36}, "charges_of_unlike_sites_e": {"O1": -1.42, "O2": -1.27, "O3": -1.44, "O4": -1.43, "O5": -1.43, "O6": -1.28, "O7": -1.26}, "mean_basin_volumes_Å3": {"Yb": 12.2, "Zn": 8.5, "Te": 20.6, "S": 3.5, "O": 15.5}}, "structure": {"cell": {"a": 5.414, "b": 8.092, "c": 8.06, "alpha": 112.76, "beta": 107.37, "gamma": 96.89}, "sites": [["Yb", "2i", 0.338, 0.2673, 0.4723], ["Zn", "1a", 0, 0, 0], ["Te", "2i", 0.3685, 0.7316, 0.8465], ["S", "2i", 0.0821, 0.7824, 0.2731], ["O", "2i", 0.0422, 0.2211, 0.9183], ["O", "2i", 0.054, 0.8006, 0.7607], ["O", "2i", 0.1264, 0.3136, 0.6864], ["O", "2i", 0.2058, 0.9748, 0.4276], ["O", "2i", 0.2952, 0.683, 0.2711], ["O", "2i", 0.3649, 0.5715, 0.6026], ["O", "2i", 0.3961, 0.0827, 0.1641]], "relaxed_in": "r²SCAN", "starting_structure": "a calculated one from the Materials Project"}, "ground_state": {"method": "r²SCAN", "program": "our DFT code", "energy_above_hull_meV_per_atom": 0, "magnetic_order": "ferromagnetic", "kind_of_order_is_decided_in_this_method": false}, "notes_on_the_results": {"notes": ["The remaining notes are on the crystal's structure and ground state.", "The magnetic order is undecided, since the lowest states are too close to rank with confidence."]}, "run_times": {"this_property": ["Our DFT code, r²SCAN single point with Bader charges (21 atoms, 160 k-points, spin-polarised): 3.2 min on 16 vCPUs (AMD EPYC)."]}}